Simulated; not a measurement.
{"formula": "Ba3Pd2As2", "space_group": "Immm", "property": "electric field gradients and quadrupole couplings", "method": {"name": "r²SCAN+rVV10", "program": "dft", "known_error": "In our tests on 74 crystals, 83 quadrupole couplings of various elements lay typically 10% from the measured ones, and within 25% four times in five, though small ones can be far off."}, "notes": ["The gradients are for atoms at rest. Vzz is the tensor's principal value of largest size. A coupling is the size of eQVzz/h, for the isotope's tabulated quadrupole moment Q (Stone, IAEA, INDC(NDS)-0833, 2021). A site's number counts its element's sites in the structure's order."], "caution": "Some of these results are doubtful; see the notes after them.", "structure": {"cell": {"a": 4.625, "b": 4.662, "c": 18.79}, "sites": [["Ba", "2a", 0, 0, 0], ["Ba", "4j", 0.5, 0, 0.1827], ["Pd", "4i", 0, 0, 0.4247], ["As", "4j", 0.5, 0, 0.3676]], "relaxed_in": "r²SCAN+rVV10", "starting_structure": "a calculated one from the Alexandria database"}, "values": {"sites": {"Ba1": {"Vzz_1e21_V_per_m2": 12.3, "asymmetry": 0.69, "isotope": "137Ba", "quadrupole_coupling_size_MHz": 70.2, "highest_NQR_line_MHz": 37.8}, "Ba2": {"Vzz_1e21_V_per_m2": 4.37, "asymmetry": 0.33, "isotope": "137Ba", "quadrupole_coupling_size_MHz": 24.9, "highest_NQR_line_MHz": 12.7}, "Pd": {"Vzz_1e21_V_per_m2": null}, "As": {"Vzz_1e21_V_per_m2": -9.93, "asymmetry": 0.67, "Vzz_axis": "along b", "isotope": "75As", "quadrupole_coupling_size_MHz": 74.6, "highest_NQR_line_MHz": 40.0}}}, "ground_state": {"method": "r²SCAN+rVV10", "program": "dft", "energy_above_hull_meV_per_atom": 43, "magnetic_order": "none"}, "notes_on_the_results": {"notes": ["In 10²¹ V/m², Vzz comes out as −16.4 (asymmetry 0.86) at Pd. That isn't given as a value, since it's what is left of large parts that cancel, on which our codes have disagreed.", "By Löwdin's projections, As's p orbital along the axis of Vzz holds 1.39 electrons, and the two across it 1.25 each on average. These counts move charge from anions to cations, so they compare only between sites with like neighbours, and to about 0.03 electron. In our tests an imbalance of under 0.2 electron followed the gradient poorly.", "At Ba1 and Ba2, a coarser mesh of k-points may change the gradient by up to a quarter, or by 0.04 × 10²¹ V/m² where it is small.", "Where the asymmetry is near 1, Vzz's sign and axis say little."]}, "run_times": {"this_property": ["r²SCAN+rVV10 single point with electric field gradients, 2 runs (7 atoms): 10 s (1,125 k-points) and 28 s (1,944 k-points) on 16 vCPUs (AMD EPYC).", "r²SCAN+rVV10 single point (7 atoms, 512 k-points): 9 s on 16 vCPUs (AMD EPYC).", "Together these used 13 vCPU-minutes."]}}